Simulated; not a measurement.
{"series": "A free film of Hf0.5Zr0.5O2 with faces that come from the fluorite cube's {110}, 8 layers of cations thick, at its crystal's own lattice, with 3 × (O replaced by NH) on each face of the cell", "what_changes": "the phase and its face", "about": "These values are gathered from the members' own records, and the series may have further members that aren't given here. A pair of members is compared in the methods that have both. The methods disagree on it if two put it in opposite orders, each by more than any stated margin, and it's otherwise too close to tell if one is within that margin. Signs are counted likewise. A percentage is null where the mean size is within the margin. Agreement between methods doesn't show that they're right.", "quantities": [{"quantity": "the mean surface energy of its two faces, against free NH3 and H2O at 0 K, in J/m²", "methods_and_checks": ["Single points, in VASP unless another code is named, on r²SCAN+rVV10 structures that the learned potential PET-MAD searched, at 0 K with static nuclei. One-shot HSE06 is HSE06's energy and levels on r²SCAN+rVV10's orbitals, without self-consistency. It hasn't been checked against measurements. A search with twice the effort, from another seed, found a lower form, by over 0.02 J/m², in 3 of 34 films with an ending or moved ions that keep their phase. The largest gain was 0.09 J/m², or 8% of their mean surface energy. The records give the forms so found, but a film with no such start may have missed as much."], "members": [{"member": "monoclinic (P2₁/c), (-101)", "r²SCAN+rVV10": 3.103, "r²SCAN": 2.924, "PBEsol": 2.635, "LDA": 2.84, "one-shot HSE06": 2.677, "HSE06": 2.673}, {"member": "monoclinic (P2₁/c), (011)", "r²SCAN+rVV10": 3.111, "r²SCAN": 2.931, "PBEsol": 2.676, "LDA": 2.874, "one-shot HSE06": 2.704, "HSE06": 2.702}, {"member": "monoclinic (P2₁/c), (110)", "r²SCAN+rVV10": 3.19, "r²SCAN": 3.01, "PBEsol": 2.725, "LDA": 2.916, "one-shot HSE06": 2.784, "HSE06": 2.781}, {"member": "polar orthorhombic (Pca2₁), (011)", "note": "Its faces have over 11 μC/cm² of uncancelled charge. It may be partway to the tetragonal (P4₂/nmc) phase, whose crystal, turned and evenly strained, fits its middle better than its own does: the atoms are a root-mean-square 0.31 Å off, against 0.33. The bare film that its change counts from lies on another cut of the crystal, so that change includes rearranging the film from one cut to the other. The bare film that its change counts from is only metastable, 0.35 J/m² over one that has left the phase, in r²SCAN+rVV10."}, {"member": "polar orthorhombic (Pca2₁), (101)", "note": "A film that we count as having left this phase is 0.14 J/m² lower in r²SCAN+rVV10. Its faces have over 11 μC/cm² of uncancelled charge. Any faces with which it leaves its phase are passed over, so its faces needn't be those that it has at other thicknesses. The bare film that its change counts from is only metastable, 0.21 J/m² over one that has left the phase, in r²SCAN+rVV10."}, {"member": "polar orthorhombic (Pca2₁), (110)", "r²SCAN+rVV10": 3.265, "r²SCAN": 3.052, "PBEsol": 2.786, "LDA": 3.03, "one-shot HSE06": 2.804, "HSE06": 2.8}, {"member": "tetragonal (P4₂/nmc), (100)", "note": "A film that we count as having left this phase is 0.11 J/m² lower in r²SCAN+rVV10. Any faces with which it leaves its phase are passed over, so its faces needn't be those that it has at other thicknesses. The bare film that its change counts from is only metastable, 0.30 J/m² over one that has left the phase, in r²SCAN+rVV10.", "r²SCAN+rVV10": 3.042, "r²SCAN": 2.83, "PBEsol": 2.574, "LDA": 2.844, "one-shot HSE06": 2.603, "HSE06": 2.603}, {"member": "tetragonal (P4₂/nmc), (112)", "note": "A film that we count as having left this phase is 0.04 J/m² lower in r²SCAN+rVV10.", "r²SCAN+rVV10": 3.092, "r²SCAN": 2.88, "PBEsol": 2.626, "LDA": 2.882, "one-shot HSE06": 2.643, "HSE06": 2.641}], "agreement": {"margin": 0.02, "all methods": {"on_each_member's_sign": {"agree": 6, "disagree": 0}, "on_each_pair's_order": {"agree": 10, "disagree": 1, "too_close_to_tell": 4}}, "r²SCAN against r²SCAN+rVV10": {"on_each_member's_sign": {"agree": 6, "disagree": 0}, "on_each_pair's_order": {"agree": 12, "disagree": 0, "too_close_to_tell": 3}, "mean_difference": -0.196, "mean_absolute_difference_as_percent_of_the_mean_size": 6.3, "mean_absolute_difference_in_changes_between_members_as_percent_of_their_mean_size": 21.0}, "PBEsol against r²SCAN+rVV10": {"on_each_member's_sign": {"agree": 6, "disagree": 0}, "on_each_pair's_order": {"agree": 12, "disagree": 0, "too_close_to_tell": 3}, "mean_difference": -0.464, "mean_absolute_difference_as_percent_of_the_mean_size": 14.8, "mean_absolute_difference_in_changes_between_members_as_percent_of_their_mean_size": 16.3}, "LDA against r²SCAN+rVV10": {"on_each_member's_sign": {"agree": 6, "disagree": 0}, "on_each_pair's_order": {"agree": 11, "disagree": 0, "too_close_to_tell": 4}, "mean_difference": -0.236, "mean_absolute_difference_as_percent_of_the_mean_size": 7.5, "mean_absolute_difference_in_changes_between_members_as_percent_of_their_mean_size": 38.2}, "one-shot HSE06 against r²SCAN+rVV10": {"on_each_member's_sign": {"agree": 6, "disagree": 0}, "on_each_pair's_order": {"agree": 11, "disagree": 0, "too_close_to_tell": 4}, "mean_difference": -0.431, "mean_absolute_difference_as_percent_of_the_mean_size": 13.8, "mean_absolute_difference_in_changes_between_members_as_percent_of_their_mean_size": 29.2}, "HSE06 against r²SCAN+rVV10": {"on_each_member's_sign": {"agree": 6, "disagree": 0}, "on_each_pair's_order": {"agree": 11, "disagree": 0, "too_close_to_tell": 4}, "mean_difference": -0.434, "mean_absolute_difference_as_percent_of_the_mean_size": 13.8, "mean_absolute_difference_in_changes_between_members_as_percent_of_their_mean_size": 29.3}}}, {"quantity": "the film's energy over the compound's usual crystal, against free NH3 and H2O at 0 K, in meV per cation", "methods_and_checks": ["Single points, in VASP unless another code is named, on r²SCAN+rVV10 structures that the learned potential PET-MAD searched, at 0 K with static nuclei. One-shot HSE06 is HSE06's energy and levels on r²SCAN+rVV10's orbitals, without self-consistency. It hasn't been checked against measurements. A search with twice the effort, from another seed, found a lower form, by over 0.02 J/m², in 3 of 34 films with an ending or moved ions that keep their phase. The largest gain was 0.09 J/m², or 8% of their mean surface energy. The records give the forms so found, but a film with no such start may have missed as much."], "members": [{"member": "monoclinic (P2₁/c), (-101)", "r²SCAN+rVV10": 848.1, "r²SCAN": 799.3, "PBEsol": 720.4, "LDA": 776.4, "one-shot HSE06": 731.7, "HSE06": 730.7}, {"member": "monoclinic (P2₁/c), (011)", "r²SCAN+rVV10": 912.5, "r²SCAN": 859.5, "PBEsol": 784.8, "LDA": 842.8, "one-shot HSE06": 793.0, "HSE06": 792.6}, {"member": "monoclinic (P2₁/c), (110)", "r²SCAN+rVV10": 951.2, "r²SCAN": 897.3, "PBEsol": 812.3, "LDA": 869.3, "one-shot HSE06": 829.8, "HSE06": 828.9}, {"member": "polar orthorhombic (Pca2₁), (011)", "note": "Its faces have over 11 μC/cm² of uncancelled charge. It may be partway to the tetragonal (P4₂/nmc) phase, whose crystal, turned and evenly strained, fits its middle better than its own does: the atoms are a root-mean-square 0.31 Å off, against 0.33. The bare film that its change counts from lies on another cut of the crystal, so that change includes rearranging the film from one cut to the other. The bare film that its change counts from is only metastable, 0.35 J/m² over one that has left the phase, in r²SCAN+rVV10.", "r²SCAN+rVV10": 991.4, "r²SCAN": 944.1, "PBEsol": 868.4, "LDA": 932.5, "one-shot HSE06": 887.7, "HSE06": 886.2}, {"member": "polar orthorhombic (Pca2₁), (101)", "note": "A film that we count as having left this phase is 0.14 J/m² lower in r²SCAN+rVV10. Its faces have over 11 μC/cm² of uncancelled charge. Any faces with which it leaves its phase are passed over, so its faces needn't be those that it has at other thicknesses. The bare film that its change counts from is only metastable, 0.21 J/m² over one that has left the phase, in r²SCAN+rVV10.", "r²SCAN+rVV10": 1029.6, "r²SCAN": 977.6, "PBEsol": 905.0, "LDA": 972.8, "one-shot HSE06": 907.6, "HSE06": 906.0}, {"member": "polar orthorhombic (Pca2₁), (110)", "r²SCAN+rVV10": 977.1, "r²SCAN": 932.0, "PBEsol": 856.1, "LDA": 914.2, "one-shot HSE06": 872.1, "HSE06": 871.3}, {"member": "tetragonal (P4₂/nmc), (100)", "note": "A film that we count as having left this phase is 0.11 J/m² lower in r²SCAN+rVV10. Any faces with which it leaves its phase are passed over, so its faces needn't be those that it has at other thicknesses. The bare film that its change counts from is only metastable, 0.30 J/m² over one that has left the phase, in r²SCAN+rVV10.", "r²SCAN+rVV10": 975.0, "r²SCAN": 932.8, "PBEsol": 851.7, "LDA": 907.5, "one-shot HSE06": 878.9, "HSE06": 877.6}, {"member": "tetragonal (P4₂/nmc), (112)", "note": "A film that we count as having left this phase is 0.04 J/m² lower in r²SCAN+rVV10.", "r²SCAN+rVV10": 979.5, "r²SCAN": 938.2, "PBEsol": 857.8, "LDA": 909.2, "one-shot HSE06": 882.0, "HSE06": 880.4}], "agreement": {"margin": 3.0, "all methods": {"on_each_member's_sign": {"agree": 8, "disagree": 0}, "on_each_pair's_order": {"agree": 25, "disagree": 2, "too_close_to_tell": 1}}, "r²SCAN against r²SCAN+rVV10": {"on_each_member's_sign": {"agree": 8, "disagree": 0}, "on_each_pair's_order": {"agree": 26, "disagree": 0, "too_close_to_tell": 2}, "mean_difference": -48.0, "mean_absolute_difference_as_percent_of_the_mean_size": 5.0, "mean_absolute_difference_in_changes_between_members_as_percent_of_their_mean_size": 9.4}, "PBEsol against r²SCAN+rVV10": {"on_each_member's_sign": {"agree": 8, "disagree": 0}, "on_each_pair's_order": {"agree": 26, "disagree": 0, "too_close_to_tell": 2}, "mean_difference": -126.0, "mean_absolute_difference_as_percent_of_the_mean_size": 13.2, "mean_absolute_difference_in_changes_between_members_as_percent_of_their_mean_size": 9.7}, "LDA against r²SCAN+rVV10": {"on_each_member's_sign": {"agree": 8, "disagree": 0}, "on_each_pair's_order": {"agree": 25, "disagree": 0, "too_close_to_tell": 3}, "mean_difference": -67.5, "mean_absolute_difference_as_percent_of_the_mean_size": 7.0, "mean_absolute_difference_in_changes_between_members_as_percent_of_their_mean_size": 15.1}, "one-shot HSE06 against r²SCAN+rVV10": {"on_each_member's_sign": {"agree": 8, "disagree": 0}, "on_each_pair's_order": {"agree": 26, "disagree": 0, "too_close_to_tell": 2}, "mean_difference": -110.0, "mean_absolute_difference_as_percent_of_the_mean_size": 11.5, "mean_absolute_difference_in_changes_between_members_as_percent_of_their_mean_size": 20.5}, "HSE06 against r²SCAN+rVV10": {"on_each_member's_sign": {"agree": 8, "disagree": 0}, "on_each_pair's_order": {"agree": 25, "disagree": 0, "too_close_to_tell": 3}, "mean_difference": -111.0, "mean_absolute_difference_as_percent_of_the_mean_size": 11.6, "mean_absolute_difference_in_changes_between_members_as_percent_of_their_mean_size": 20.3}}}, {"quantity": "the film's gap, in eV", "methods_and_checks": ["Single points, in VASP unless another code is named, on r²SCAN+rVV10 structures that the learned potential PET-MAD searched, at 0 K with static nuclei. One-shot HSE06 is HSE06's energy and levels on r²SCAN+rVV10's orbitals, without self-consistency. The crystals' ionisation energies in HSE06, one-shot or self-consistent, against 9 from photoemission on oxides and GaN: 7% off on average (our mark is 10%), and 3 are too large in size; the changes between them are 71% off (mark 50%), and 24 of 27 go the right way. This missed our marks. A search with twice the effort, from another seed, found a lower form, by over 0.02 J/m², in 3 of 34 films with an ending or moved ions that keep their phase. The largest gain was 0.09 J/m², or 8% of their mean surface energy. The records give the forms so found, but a film with no such start may have missed as much. With hydrogen on the faces, the levels depend on which of several nearly tied arrangements is lowest. In 33 of our first 94 watered films with several forms, those within 0.1 eV of each other differed by over 0.5 eV in the vacuum's step, and by up to 1.9 eV, or 30% of an ionisation energy. One-shot gaps are wider than self-consistent ones by 10% in TiO2, 32% in CeO2, and within 5% of them in our other compounds that had both."], "members": [{"member": "monoclinic (P2₁/c), (-101)", "r²SCAN+rVV10": 3.8, "one-shot HSE06": 4.73, "HSE06": 4.57}, {"member": "monoclinic (P2₁/c), (011)", "r²SCAN+rVV10": 3.76, "one-shot HSE06": 4.77, "HSE06": 4.67}, {"member": "monoclinic (P2₁/c), (110)", "r²SCAN+rVV10": 3.71, "one-shot HSE06": 4.55, "HSE06": 4.46}, {"member": "polar orthorhombic (Pca2₁), (011)", "note": "Its faces have over 11 μC/cm² of uncancelled charge. It may be partway to the tetragonal (P4₂/nmc) phase, whose crystal, turned and evenly strained, fits its middle better than its own does: the atoms are a root-mean-square 0.31 Å off, against 0.33. The bare film that its change counts from lies on another cut of the crystal, so that change includes rearranging the film from one cut to the other. The bare film that its change counts from is only metastable, 0.35 J/m² over one that has left the phase, in r²SCAN+rVV10.", "r²SCAN+rVV10": 2.92, "one-shot HSE06": 3.75, "HSE06": 3.51}, {"member": "polar orthorhombic (Pca2₁), (101)", "note": "A film that we count as having left this phase is 0.14 J/m² lower in r²SCAN+rVV10. Its faces have over 11 μC/cm² of uncancelled charge. Any faces with which it leaves its phase are passed over, so its faces needn't be those that it has at other thicknesses. The bare film that its change counts from is only metastable, 0.21 J/m² over one that has left the phase, in r²SCAN+rVV10.", "r²SCAN+rVV10": 2.53, "one-shot HSE06": 3.62, "HSE06": 3.32}, {"member": "polar orthorhombic (Pca2₁), (110)", "r²SCAN+rVV10": 3.53, "one-shot HSE06": 4.31, "HSE06": 4.17}, {"member": "tetragonal (P4₂/nmc), (100)", "note": "A film that we count as having left this phase is 0.11 J/m² lower in r²SCAN+rVV10. Any faces with which it leaves its phase are passed over, so its faces needn't be those that it has at other thicknesses. The bare film that its change counts from is only metastable, 0.30 J/m² over one that has left the phase, in r²SCAN+rVV10.", "r²SCAN+rVV10": 3.77, "one-shot HSE06": 4.57, "HSE06": 4.4}, {"member": "tetragonal (P4₂/nmc), (112)", "note": "A film that we count as having left this phase is 0.04 J/m² lower in r²SCAN+rVV10.", "r²SCAN+rVV10": 3.68, "one-shot HSE06": 4.5, "HSE06": 4.29}], "agreement": {"margin": 0.05, "all methods": {"on_each_member's_sign": {"agree": 8, "disagree": 0}, "on_each_pair's_order": {"agree": 22, "disagree": 1, "too_close_to_tell": 5}}, "one-shot HSE06 against r²SCAN+rVV10": {"on_each_member's_sign": {"agree": 8, "disagree": 0}, "on_each_pair's_order": {"agree": 22, "disagree": 0, "too_close_to_tell": 6}, "mean_difference": 0.888, "mean_absolute_difference_as_percent_of_the_mean_size": 25.6, "mean_absolute_difference_in_changes_between_members_as_percent_of_their_mean_size": 25.7}, "HSE06 against r²SCAN+rVV10": {"on_each_member's_sign": {"agree": 8, "disagree": 0}, "on_each_pair's_order": {"agree": 22, "disagree": 1, "too_close_to_tell": 5}, "mean_difference": 0.711, "mean_absolute_difference_as_percent_of_the_mean_size": 20.5, "mean_absolute_difference_in_changes_between_members_as_percent_of_their_mean_size": 26.5}}}, {"quantity": "the crystal's ionisation energy through the film's faces, as their mean, in eV", "methods_and_checks": ["Single points, in VASP unless another code is named, on r²SCAN+rVV10 structures that the learned potential PET-MAD searched, at 0 K with static nuclei. One-shot HSE06 is HSE06's energy and levels on r²SCAN+rVV10's orbitals, without self-consistency. The crystals' ionisation energies in HSE06, one-shot or self-consistent, against 9 from photoemission on oxides and GaN: 7% off on average (our mark is 10%), and 3 are too large in size; the changes between them are 71% off (mark 50%), and 24 of 27 go the right way. This missed our marks. A search with twice the effort, from another seed, found a lower form, by over 0.02 J/m², in 3 of 34 films with an ending or moved ions that keep their phase. The largest gain was 0.09 J/m², or 8% of their mean surface energy. The records give the forms so found, but a film with no such start may have missed as much. With hydrogen on the faces, the levels depend on which of several nearly tied arrangements is lowest. In 33 of our first 94 watered films with several forms, those within 0.1 eV of each other differed by over 0.5 eV in the vacuum's step, and by up to 1.9 eV, or 30% of an ionisation energy. One-shot gaps are wider than self-consistent ones by 10% in TiO2, 32% in CeO2, and within 5% of them in our other compounds that had both."], "members": [{"member": "monoclinic (P2₁/c), (-101)", "r²SCAN+rVV10": 5.46, "one-shot HSE06": 6.2, "HSE06": 6.1}, {"member": "monoclinic (P2₁/c), (011)", "r²SCAN+rVV10": 5.63, "one-shot HSE06": 6.36, "HSE06": 6.22}, {"member": "monoclinic (P2₁/c), (110)", "r²SCAN+rVV10": 5.41, "one-shot HSE06": 6.14, "HSE06": 6.0}, {"member": "polar orthorhombic (Pca2₁), (011)", "note": "Its faces have over 11 μC/cm² of uncancelled charge. It may be partway to the tetragonal (P4₂/nmc) phase, whose crystal, turned and evenly strained, fits its middle better than its own does: the atoms are a root-mean-square 0.31 Å off, against 0.33. The bare film that its change counts from lies on another cut of the crystal, so that change includes rearranging the film from one cut to the other. The bare film that its change counts from is only metastable, 0.35 J/m² over one that has left the phase, in r²SCAN+rVV10."}, {"member": "polar orthorhombic (Pca2₁), (101)", "note": "A film that we count as having left this phase is 0.14 J/m² lower in r²SCAN+rVV10. Its faces have over 11 μC/cm² of uncancelled charge. Any faces with which it leaves its phase are passed over, so its faces needn't be those that it has at other thicknesses. The bare film that its change counts from is only metastable, 0.21 J/m² over one that has left the phase, in r²SCAN+rVV10."}, {"member": "polar orthorhombic (Pca2₁), (110)", "r²SCAN+rVV10": 5.42, "one-shot HSE06": 6.18, "HSE06": 6.06}, {"member": "tetragonal (P4₂/nmc), (100)", "note": "A film that we count as having left this phase is 0.11 J/m² lower in r²SCAN+rVV10. Any faces with which it leaves its phase are passed over, so its faces needn't be those that it has at other thicknesses. The bare film that its change counts from is only metastable, 0.30 J/m² over one that has left the phase, in r²SCAN+rVV10.", "r²SCAN+rVV10": 5.49, "one-shot HSE06": 6.19, "HSE06": 6.07}, {"member": "tetragonal (P4₂/nmc), (112)", "note": "A film that we count as having left this phase is 0.04 J/m² lower in r²SCAN+rVV10.", "r²SCAN+rVV10": 5.58, "one-shot HSE06": 6.28, "HSE06": 6.16}], "agreement": {"margin": 0.05, "all methods": {"on_each_member's_sign": {"agree": 6, "disagree": 0}, "on_each_pair's_order": {"agree": 8, "disagree": 0, "too_close_to_tell": 7}}, "one-shot HSE06 against r²SCAN+rVV10": {"on_each_member's_sign": {"agree": 6, "disagree": 0}, "on_each_pair's_order": {"agree": 8, "disagree": 0, "too_close_to_tell": 7}, "mean_difference": 0.727, "mean_absolute_difference_as_percent_of_the_mean_size": 13.2, "mean_absolute_difference_in_changes_between_members_as_percent_of_their_mean_size": 26.1}, "HSE06 against r²SCAN+rVV10": {"on_each_member's_sign": {"agree": 6, "disagree": 0}, "on_each_pair's_order": {"agree": 9, "disagree": 0, "too_close_to_tell": 6}, "mean_difference": 0.603, "mean_absolute_difference_as_percent_of_the_mean_size": 11.0, "mean_absolute_difference_in_changes_between_members_as_percent_of_their_mean_size": 29.8}}}, {"quantity": "the energy of the change from the bare film, against free NH3 and H2O at 0 K, in eV for each (O replaced by NH)", "methods_and_checks": ["Single points, in VASP unless another code is named, on r²SCAN+rVV10 structures that the learned potential PET-MAD searched, at 0 K with static nuclei. One-shot HSE06 is HSE06's energy and levels on r²SCAN+rVV10's orbitals, without self-consistency. It hasn't been checked against measurements. A search with twice the effort, from another seed, found a lower form, by over 0.02 J/m², in 3 of 34 films with an ending or moved ions that keep their phase. The largest gain was 0.09 J/m², or 8% of their mean surface energy. The records give the forms so found, but a film with no such start may have missed as much."], "members": [{"member": "monoclinic (P2₁/c), (-101)", "r²SCAN+rVV10": 1.003, "r²SCAN": 1.018, "PBEsol": 0.898, "LDA": 0.92, "one-shot HSE06": 0.92, "HSE06": 0.92}, {"member": "monoclinic (P2₁/c), (011)", "r²SCAN+rVV10": 0.956, "r²SCAN": 0.989, "PBEsol": 0.874, "LDA": 0.873, "one-shot HSE06": 0.905, "HSE06": 0.906}, {"member": "monoclinic (P2₁/c), (110)", "r²SCAN+rVV10": 1.102, "r²SCAN": 1.14, "PBEsol": 1.013, "LDA": 1.015, "one-shot HSE06": 1.066, "HSE06": 1.067}, {"member": "polar orthorhombic (Pca2₁), (011)", "note": "Its faces have over 11 μC/cm² of uncancelled charge. It may be partway to the tetragonal (P4₂/nmc) phase, whose crystal, turned and evenly strained, fits its middle better than its own does: the atoms are a root-mean-square 0.31 Å off, against 0.33. The bare film that its change counts from lies on another cut of the crystal, so that change includes rearranging the film from one cut to the other. The bare film that its change counts from is only metastable, 0.35 J/m² over one that has left the phase, in r²SCAN+rVV10.", "r²SCAN+rVV10": 0.954, "r²SCAN": 0.986, "PBEsol": 0.88, "LDA": 0.907, "one-shot HSE06": 0.915, "HSE06": 0.914}, {"member": "polar orthorhombic (Pca2₁), (101)", "note": "A film that we count as having left this phase is 0.14 J/m² lower in r²SCAN+rVV10. Its faces have over 11 μC/cm² of uncancelled charge. Any faces with which it leaves its phase are passed over, so its faces needn't be those that it has at other thicknesses. The bare film that its change counts from is only metastable, 0.21 J/m² over one that has left the phase, in r²SCAN+rVV10.", "r²SCAN+rVV10": 0.953, "r²SCAN": 0.968, "PBEsol": 0.864, "LDA": 0.904, "one-shot HSE06": 0.863, "HSE06": 0.864}, {"member": "polar orthorhombic (Pca2₁), (110)", "r²SCAN+rVV10": 0.997, "r²SCAN": 1.019, "PBEsol": 0.916, "LDA": 0.954, "one-shot HSE06": 0.928, "HSE06": 0.927}, {"member": "tetragonal (P4₂/nmc), (100)", "note": "A film that we count as having left this phase is 0.11 J/m² lower in r²SCAN+rVV10. Any faces with which it leaves its phase are passed over, so its faces needn't be those that it has at other thicknesses. The bare film that its change counts from is only metastable, 0.30 J/m² over one that has left the phase, in r²SCAN+rVV10.", "r²SCAN+rVV10": 0.881, "r²SCAN": 0.914, "PBEsol": 0.791, "LDA": 0.781, "one-shot HSE06": 0.818, "HSE06": 0.818}], "agreement": {"margin": 0.03, "all methods": {"on_each_member's_sign": {"agree": 7, "disagree": 0}, "on_each_pair's_order": {"agree": 12, "disagree": 1, "too_close_to_tell": 8}}, "r²SCAN against r²SCAN+rVV10": {"on_each_member's_sign": {"agree": 7, "disagree": 0}, "on_each_pair's_order": {"agree": 15, "disagree": 0, "too_close_to_tell": 6}, "mean_difference": 0.0269, "mean_absolute_difference_as_percent_of_the_mean_size": 2.7, "mean_absolute_difference_in_changes_between_members_as_percent_of_their_mean_size": 14.4}, "PBEsol against r²SCAN+rVV10": {"on_each_member's_sign": {"agree": 7, "disagree": 0}, "on_each_pair's_order": {"agree": 15, "disagree": 0, "too_close_to_tell": 6}, "mean_difference": -0.0871, "mean_absolute_difference_as_percent_of_the_mean_size": 8.9, "mean_absolute_difference_in_changes_between_members_as_percent_of_their_mean_size": 14.6}, "LDA against r²SCAN+rVV10": {"on_each_member's_sign": {"agree": 7, "disagree": 0}, "on_each_pair's_order": {"agree": 15, "disagree": 0, "too_close_to_tell": 6}, "mean_difference": -0.0703, "mean_absolute_difference_as_percent_of_the_mean_size": 7.2, "mean_absolute_difference_in_changes_between_members_as_percent_of_their_mean_size": 35.4}, "one-shot HSE06 against r²SCAN+rVV10": {"on_each_member's_sign": {"agree": 7, "disagree": 0}, "on_each_pair's_order": {"agree": 13, "disagree": 0, "too_close_to_tell": 8}, "mean_difference": -0.0616, "mean_absolute_difference_as_percent_of_the_mean_size": 6.3, "mean_absolute_difference_in_changes_between_members_as_percent_of_their_mean_size": 33.3}, "HSE06 against r²SCAN+rVV10": {"on_each_member's_sign": {"agree": 7, "disagree": 0}, "on_each_pair's_order": {"agree": 13, "disagree": 0, "too_close_to_tell": 8}, "mean_difference": -0.0614, "mean_absolute_difference_as_percent_of_the_mean_size": 6.3, "mean_absolute_difference_in_changes_between_members_as_percent_of_their_mean_size": 33.3}}}, {"quantity": "the mean surface stress, in N/m", "methods_and_checks": ["Single points, in VASP unless another code is named, on r²SCAN+rVV10 structures that the learned potential PET-MAD searched, at 0 K with static nuclei. One-shot HSE06 is HSE06's energy and levels on r²SCAN+rVV10's orbitals, without self-consistency. It hasn't been checked against measurements. A search with twice the effort, from another seed, found a lower form, by over 0.02 J/m², in 3 of 34 films with an ending or moved ions that keep their phase. The largest gain was 0.09 J/m², or 8% of their mean surface energy. The records give the forms so found, but a film with no such start may have missed as much."], "members": [{"member": "monoclinic (P2₁/c), (-101)", "r²SCAN+rVV10": 0.71}, {"member": "monoclinic (P2₁/c), (011)", "r²SCAN+rVV10": -0.21}, {"member": "monoclinic (P2₁/c), (110)", "r²SCAN+rVV10": -0.55}, {"member": "polar orthorhombic (Pca2₁), (011)", "note": "Its faces have over 11 μC/cm² of uncancelled charge. It may be partway to the tetragonal (P4₂/nmc) phase, whose crystal, turned and evenly strained, fits its middle better than its own does: the atoms are a root-mean-square 0.31 Å off, against 0.33. The bare film that its change counts from lies on another cut of the crystal, so that change includes rearranging the film from one cut to the other. The bare film that its change counts from is only metastable, 0.35 J/m² over one that has left the phase, in r²SCAN+rVV10."}, {"member": "polar orthorhombic (Pca2₁), (101)", "note": "A film that we count as having left this phase is 0.14 J/m² lower in r²SCAN+rVV10. Its faces have over 11 μC/cm² of uncancelled charge. Any faces with which it leaves its phase are passed over, so its faces needn't be those that it has at other thicknesses. The bare film that its change counts from is only metastable, 0.21 J/m² over one that has left the phase, in r²SCAN+rVV10."}, {"member": "polar orthorhombic (Pca2₁), (110)", "r²SCAN+rVV10": 1.37}, {"member": "tetragonal (P4₂/nmc), (100)", "note": "A film that we count as having left this phase is 0.11 J/m² lower in r²SCAN+rVV10. Any faces with which it leaves its phase are passed over, so its faces needn't be those that it has at other thicknesses. The bare film that its change counts from is only metastable, 0.30 J/m² over one that has left the phase, in r²SCAN+rVV10.", "r²SCAN+rVV10": 3.56}, {"member": "tetragonal (P4₂/nmc), (112)", "note": "A film that we count as having left this phase is 0.04 J/m² lower in r²SCAN+rVV10.", "r²SCAN+rVV10": 2.13}]}, {"quantity": "the vacuum's level beside the polarisation's negative face, over that beside its positive one, in eV", "methods_and_checks": ["Single points, in VASP unless another code is named, on r²SCAN+rVV10 structures that the learned potential PET-MAD searched, at 0 K with static nuclei. One-shot HSE06 is HSE06's energy and levels on r²SCAN+rVV10's orbitals, without self-consistency. It hasn't been checked against measurements. A search with twice the effort, from another seed, found a lower form, by over 0.02 J/m², in 3 of 34 films with an ending or moved ions that keep their phase. The largest gain was 0.09 J/m², or 8% of their mean surface energy. The records give the forms so found, but a film with no such start may have missed as much. With hydrogen on the faces, the levels depend on which of several nearly tied arrangements is lowest. In 33 of our first 94 watered films with several forms, those within 0.1 eV of each other differed by over 0.5 eV in the vacuum's step, and by up to 1.9 eV, or 30% of an ionisation energy."], "members": [{"member": "polar orthorhombic (Pca2₁), (011)", "note": "Its faces have over 11 μC/cm² of uncancelled charge. It may be partway to the tetragonal (P4₂/nmc) phase, whose crystal, turned and evenly strained, fits its middle better than its own does: the atoms are a root-mean-square 0.31 Å off, against 0.33. The bare film that its change counts from lies on another cut of the crystal, so that change includes rearranging the film from one cut to the other. The bare film that its change counts from is only metastable, 0.35 J/m² over one that has left the phase, in r²SCAN+rVV10.", "r²SCAN+rVV10": 0.71, "r²SCAN": 0.71, "PBEsol": 0.63, "LDA": 0.64}, {"member": "polar orthorhombic (Pca2₁), (101)", "note": "A film that we count as having left this phase is 0.14 J/m² lower in r²SCAN+rVV10. Its faces have over 11 μC/cm² of uncancelled charge. Any faces with which it leaves its phase are passed over, so its faces needn't be those that it has at other thicknesses. The bare film that its change counts from is only metastable, 0.21 J/m² over one that has left the phase, in r²SCAN+rVV10.", "r²SCAN+rVV10": 1.78, "r²SCAN": 1.79, "PBEsol": 1.6, "LDA": 1.57}], "agreement": {"margin": 0.05, "all methods": {"on_each_member's_sign": {"agree": 2, "disagree": 0}, "on_each_pair's_order": {"agree": 1, "disagree": 0}}, "r²SCAN against r²SCAN+rVV10": {"on_each_member's_sign": {"agree": 2, "disagree": 0}, "on_each_pair's_order": {"agree": 1, "disagree": 0}, "mean_difference": 0.005, "mean_absolute_difference_as_percent_of_the_mean_size": 0.4, "mean_absolute_difference_in_changes_between_members_as_percent_of_their_mean_size": 0.9}, "PBEsol against r²SCAN+rVV10": {"on_each_member's_sign": {"agree": 2, "disagree": 0}, "on_each_pair's_order": {"agree": 1, "disagree": 0}, "mean_difference": -0.13, "mean_absolute_difference_as_percent_of_the_mean_size": 10.4, "mean_absolute_difference_in_changes_between_members_as_percent_of_their_mean_size": 9.3}, "LDA against r²SCAN+rVV10": {"on_each_member's_sign": {"agree": 2, "disagree": 0}, "on_each_pair's_order": {"agree": 1, "disagree": 0}, "mean_difference": -0.14, "mean_absolute_difference_as_percent_of_the_mean_size": 11.2, "mean_absolute_difference_in_changes_between_members_as_percent_of_their_mean_size": 13.1}}}, {"quantity": "the polar shift in the film's middle, as a percentage of the crystal's", "methods_and_checks": ["Single points, in VASP unless another code is named, on r²SCAN+rVV10 structures that the learned potential PET-MAD searched, at 0 K with static nuclei. One-shot HSE06 is HSE06's energy and levels on r²SCAN+rVV10's orbitals, without self-consistency. It hasn't been checked against measurements. A search with twice the effort, from another seed, found a lower form, by over 0.02 J/m², in 3 of 34 films with an ending or moved ions that keep their phase. The largest gain was 0.09 J/m², or 8% of their mean surface energy. The records give the forms so found, but a film with no such start may have missed as much. With hydrogen on the faces, the levels depend on which of several nearly tied arrangements is lowest. In 33 of our first 94 watered films with several forms, those within 0.1 eV of each other differed by over 0.5 eV in the vacuum's step, and by up to 1.9 eV, or 30% of an ionisation energy."], "members": [{"member": "polar orthorhombic (Pca2₁), (011)", "note": "Its faces have over 11 μC/cm² of uncancelled charge. It may be partway to the tetragonal (P4₂/nmc) phase, whose crystal, turned and evenly strained, fits its middle better than its own does: the atoms are a root-mean-square 0.31 Å off, against 0.33. The bare film that its change counts from lies on another cut of the crystal, so that change includes rearranging the film from one cut to the other. The bare film that its change counts from is only metastable, 0.35 J/m² over one that has left the phase, in r²SCAN+rVV10.", "r²SCAN+rVV10": 45.0}, {"member": "polar orthorhombic (Pca2₁), (101)", "note": "A film that we count as having left this phase is 0.14 J/m² lower in r²SCAN+rVV10. Its faces have over 11 μC/cm² of uncancelled charge. Any faces with which it leaves its phase are passed over, so its faces needn't be those that it has at other thicknesses. The bare film that its change counts from is only metastable, 0.21 J/m² over one that has left the phase, in r²SCAN+rVV10.", "r²SCAN+rVV10": 52.0}, {"member": "polar orthorhombic (Pca2₁), (110)", "r²SCAN+rVV10": 78.0}]}]}